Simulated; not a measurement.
{"formula": "Ti2CBi", "space_group": "P6_3/mmc", "property": "electric field gradients and quadrupole couplings", "method": {"name": "r²SCAN", "program": "dft", "known_error": "In our tests on 74 crystals, 83 quadrupole couplings of various elements lay typically 10% from the measured ones, and within 25% four times in five, though small ones can be far off."}, "notes": ["The gradients are for atoms at rest. Vzz is the tensor's principal value of largest size. A coupling is the size of eQVzz/h, for the isotope's tabulated quadrupole moment Q (Stone, IAEA, INDC(NDS)-0833, 2021, and for Bi arXiv:2503.19488). The gradients are calculated with harder PAW data than usual, which can change the gradients at elements other than Bi by about a tenth.", "Spin–orbit coupling is left out, which can move the gradients at and beside Bi. In our tests it moved some heavy elements' by next to nothing, and Bi's in Bi₂Se₃ by over half."], "caution": "Some of these results are doubtful; see the notes after them.", "structure": {"cell": {"a": 3.288, "c": 13.584}, "sites": [["Ti", "4f", "1/3", "2/3", 0.5764], ["C", "2a", 0, 0, 0], ["Bi", "2c", "1/3", "2/3", 0.25]], "relaxed_in": "r²SCAN", "starting_structure": "a calculated one, made by putting other elements into a structure from the Materials Project or the Crystallography Open Database and relaxing it with the learned potential PET-OMat"}, "values": {"sites": {"Ti": {"Vzz_1e21_V_per_m2": 2.73, "asymmetry": 0.0, "isotope": "49Ti", "quadrupole_coupling_size_MHz": 16.3, "highest_NQR_line_MHz": 3.49}, "C": {"Vzz_1e21_V_per_m2": 0.24, "asymmetry": 0.0}, "Bi": {"Vzz_1e21_V_per_m2": -62.5, "asymmetry": 0.0, "Vzz_axis": "along c", "isotope": "209Bi", "quadrupole_coupling_size_MHz": 637, "highest_NQR_line_MHz": 106}}}, "ground_state": {"method": "r²SCAN", "program": "dft", "energy_above_hull_meV_per_atom": 61, "magnetic_order": "none"}, "notes_on_the_results": {"notes": ["By Löwdin's projections, Bi's p orbital along the axis of Vzz holds 1.40 electrons, and the two across it 1.07 each on average. These counts move charge from anions to cations, so they compare only between sites with like neighbours, and to about 0.03 electron. In our tests such counts followed large changes of a gradient, but not always those of about 10%.", "At Ti and C, a coarser mesh of k-points may change the gradient by up to a quarter, or by 0.04 × 10²¹ V/m² where it is small.", "The remaining notes are on the crystal's structure and ground state.", "The crystal lies 61 meV per atom above another structure of this formula, one built by analogy with a form of Ti₂AuC, in space group P2_1/m."]}, "run_times": {"this_property": ["r²SCAN single point with electric field gradients (8 atoms, 3,750 k-points, 800 eV cutoff): 22 s on 16 vCPUs (AMD EPYC).", "r²SCAN single point with electric field gradients (8 atoms, 1,805 k-points, 800 eV cutoff): 32 s on 4 vCPUs (AMD EPYC).", "r²SCAN single point (8 atoms, 900 k-points): 13 s on 4 vCPUs (AMD EPYC).", "Together these used 8.9 vCPU-minutes."]}}